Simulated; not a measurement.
{"title": "HCl breaking the Si–O back bond of (*NH)(*O)₂SiF, on α-cristobalite SiO₂(101) with 4.9 single silanols per nm²", "sort": "cleavage of a back bond", "process": "chemical etching, by neutral molecules or atoms in a vacuum, with no ions, light or solvent", "equation": "(*NH)(*O)₂SiF + HCl(g) → (*NH)(*O)SiClF + *OH", "notation": "A star marks an atom that is bound to the rest of the solid, a dot a dangling bond, and (g) one molecule or atom in the gas.", "surface": "α-cristobalite SiO₂(101) with 4.9 single silanols per nm². NH took the place of one of the O atoms that bind the reacting atom to the solid. On the reacting Si atom, F took the place of OH.", "molecules": ["HCl, hydrogen chloride"], "series": [{"series": "A molecule breaks one of a surface atom's bonds (the proton's relay: none; the surface: α-cristobalite SiO₂(101) with 4.9 single silanols per nm²; the site: 1; the bond: to *O (a back bond); the atom's end groups: F; the atom's bonds to the solid: 3; the atom's replaced neighbours: 1 NH)", "what_changes": "the etchant", "here": "HCl"}, {"series": "A molecule breaks one of a surface atom's bonds (the etchant: HCl; the proton's relay: none; the surface: α-cristobalite SiO₂(101) with 4.9 single silanols per nm²; the site: 1; the atom's end groups: F; the atom's bonds to the solid: 3; the atom's replaced neighbours: 1 NH; the kind of bond: one to the solid)", "what_changes": "the bond", "here": "to *O (a back bond)"}, {"series": "A molecule breaks one of a surface atom's bonds (the etchant: HCl; the proton's relay: none; the surface: α-cristobalite SiO₂(101) with 4.9 single silanols per nm²; the site: 1; the atom's end groups: F; the atom's bonds to the solid: 3; the kind of bond: one to the solid)", "what_changes": "the atom's replaced neighbours, and where an atom has unlike bonds the one that breaks", "here": "1 NH, bond to *O (a back bond)"}], "method": {"slab": "The slab was cut from the bulk crystal, with two sheets of tetrahedra. Its lowest layers are held at the bulk's places, and their cut bonds are capped with H. Its top was annealed with the learned potential PET-MAD-S 1.6, and r²SCAN+rVV10 then chose among several forms. For this record DFT relaxed all but the 40 held atoms of the slab's 112 (Si₃₂NH₁₆O₆₂F), in a periodic cell of 12.86 by 12.86 Å at 99° (1.63 nm²) that is 22.5 Å high. The cell's sides and the held atoms' places were set beforehand, with our DFT code, another plane-wave PAW code.", "dft": "Plane-wave PAW DFT in VASP 6.6.1, with a cutoff of 500 eV, the Γ point alone, Gaussian smearing of 0.01 eV and a dipole correction. Each gas is one molecule in a box, at the same cutoff. The PAW datasets are VASP's Cl_h, F_GW_new, H_GW, N_GW_new, O_GW_new and Si, whose projectors are applied in real space on slabs. Structures were converged on r²SCAN+rVV10's own forces, to 0.03 eV/Å unless a doubt says otherwise, by our optimiser, in which a learned potential only chooses the next point. Each energy is then a single point from a fresh start, with its total moment held at a whole number. Where a closed shell on a slab had orbitals that polarise easily, or a narrow gap, a start with opposed moments was tried too, and a triplet if that won, if the gap was narrow or, in r²SCAN+rVV10, if one atom had filled and empty levels close together. A molecule with a small gap was tried at other total moments. Other methods began from r²SCAN+rVV10's moments, and on a slab kept an open shell's total. The lowest state is given, and that search can miss a lower one. The values in HSE06-D3(BJ), rev-vdW-DF2 and RPBE are such single points on r²SCAN+rVV10's structures, and not those methods' own minima or saddles. RPBE has no dispersion term, so can put a state that dispersion binds, as it does a large adsorbed molecule, far too high. Short launches in RPBE start each run, seed its spins, and print the charges of r²SCAN+rVV10's orbitals, which they then hold still. Their energies and forces, of which VASP can warn, aren't used. HSE06's exact exchange is on VASP's coarser grid (PRECFOCK = Fast), which by an estimate puts about 1% of such cases off by 0.02 to 0.05 eV, or over 10% of a small value.", "search": "Paths were searched with the potential PET-MAD (PET-MAD-S 1.6, learned from r²SCAN without spin), with D3(BJ) added. From 2 choices of reacting atoms it relaxed 157 poses with the bonds half made, tried to climb from 8 of them to saddles, and drove the bonds from 16 other starts, and found 18 paths, repeats included. 3 of the lowest paths were then tried in DFT. The record gives one that runs downhill from the gas if there is one, and otherwise the lowest, preferring those without side reactions. Each saddle has a negative curvature in DFT, and was followed down on both sides. A lower path, or another reaction altogether, may exist. Any barrier between the gas and the path's start wasn't searched for in DFT. Beside those counts, a second search from 24 new starts, with another learned potential, offered DFT one further path. The path that is given came from it. The lowest product was also sought by a second search, from new starts. Adsorbed forms were then sought again, by 268 relaxations on PET-MAD, this time also keeping those in which a proton passes to a base. DFT relaxed 2 of the new forms, which gave the adsorbed complex. That further search for adsorbed forms also began on N and O atoms within 5.8 Å of the reacting atom, as it did in only a few like steps.", "clusters": "A value “on a cluster” is the slab's in HSE06-D3(BJ), plus the named method's less HSE06-D3(BJ)'s on H7ClFNO2Si2, which is cut from each structure around the reacting atoms, with H on its 5 cut bonds. A gas is its own cluster. Those runs are PySCF's, all-electron and scalar-relativistic (X2C), with density fitting and no counterpoise correction. The functionals are in x2c-TZVPPall with added diffuse functions, and the VV10 and rVV10 terms are evaluated on densities that were converged without them. CCSD(T) is on restricted Hartree–Fock orbitals in x2c-TZVPPall, with a frozen core, and without the empty natural orbitals that MP2 and HSE06 hardly fill. MP2 adds those orbitals and the step to x2c-QZVPPall with diffuse functions, without extrapolating. Whatever the cluster leaves out, such as most of a molecule's binding by dispersion, stays the hybrid's. As a test of the cut, the change from r²SCAN+rVV10 to HSE06-D3(BJ) in the reaction energy differs by 0.03 eV between cluster and slab, or 4% of that value. In six steps of deposition, ωB97M-V's values on a cluster lay a mean 0.07 eV (6%) from its values on the whole slab in our DFT code, mostly binding more, and 0.19 eV (25%) for one adsorption.", "zero_point_terms": "They are harmonic, from the vibrations of 9 atoms at and around the reacting bonds, with all the others held. DFT's are from central differences of 0.03 Å, which soften the turning of an X–H, so that a free H₂'s or HF's reads up to about 200i cm⁻¹. "}, "known_errors": ["Where 17 saddles from the same search were set against experiments, mostly for small molecules on silicon and metals, r²SCAN+rVV10's energy from the gas was off by 0.38 eV on average (70% of their mean size), and too low in 16. Against seven measured activation energies of eliminations from silanes, halodisilanes and germanes in the gas, r²SCAN+rVV10 with zero-point terms was off by 0.18 eV on average (8%), and missed our mark on the changes between like reactions (0.28 eV off, or about 100% of their mean size). On those molecules ωB97M-V (7%) and CCSD(T) (5%) met our marks. The highest step of one atom's removal didn't predict the measured activation energies of eight whole etches of Si and SiO₂, and missed our mark. Three of those, all by halogens or their atoms, had a stage for which no path to a stable product was found, and the other five were off by 0.8 eV on average (about 80%). These checks, and any counts of repeated searches, are from calculations in our DFT code, another code. The quickest 26 of 28 steps that were searched afresh in both codes had the same sort of outcome, though in one a search found only a part of the path. Their r²SCAN+rVV10 barriers and other energies differed by a mean 0.018 eV (under 2%), and by at most 0.05 eV but for two reaction energies (0.13 and 0.28 eV), whose searches probably found different products. The other 2 weren't compared.", "In a random 44 steps with a whole barrier, a harder search from another seed moved that by a mean 0.04 eV (3%), and lowered no highest saddle by over 0.05 eV, but in two it found only a barrier 0.3 or 0.5 eV (5 or 48%) higher. Of eight with a partial or stray path, it lowered one by 1.05 eV (75% of those barriers' mean). Of 11 with no barrier, it gave a saddle in one. ", "Energies are electronic ones, extrapolated to no smearing, with no zero-point, thermal or entropy terms and no spin–orbit coupling. They hold for this slab and coverage, and the slab's size wasn't varied for this case.", "A lower adsorbed form may still lie nearby. "], "reacting_bonds": {"mechanism_searched": "The reacting Si atom gains Cl, and the O atom from which it parts gains H.", "site_and_mechanism": "directly", "bonds_to_form": ["Si81–Cl113", "O78–H114"], "bonds_to_break": ["Cl113–H114", "Si81–O78"]}, "outcome": "One saddle was found on the path.", "values": [{"quantity": "barrier", "definition": "The energy of the saddle less that of the adsorbed complex. The path itself starts 0.23 eV above the latter, and no barrier between those two was calculated.", "eV": {"r²SCAN+rVV10": 1.65, "CCSD(T) on a cluster": null, "HSE06-D3(BJ)": 1.67, "rev-vdW-DF2": 1.58, "RPBE": 1.7, "ωB97M-V on a cluster": null}, "agreement": "The slab's 3 methods with dispersion span 0.09 eV, or 5% of r²SCAN+rVV10's value.", "zero_point_term_to_add_eV": {"r²SCAN+rVV10": 0.07}}, {"quantity": "saddle's energy from the gas", "definition": "The energy of the saddle less that of the reactants apart. It's negative where the saddle lies below the gas's level.", "eV": {"r²SCAN+rVV10": 1.14, "CCSD(T) on a cluster": 1.35, "HSE06-D3(BJ)": 1.17, "rev-vdW-DF2": 1.1, "RPBE": 1.53, "ωB97M-V on a cluster": 1.2}, "agreement": "The slab's 3 methods with dispersion agree on the sign, and span 0.07 eV, or 6% of r²SCAN+rVV10's value. RPBE, without dispersion, has the same sign as r²SCAN+rVV10.", "zero_point_term_to_add_eV": {"r²SCAN+rVV10": 0.12}}, {"quantity": "reverse barrier", "definition": "The energy of the saddle less that of the path's end.", "eV": {"r²SCAN+rVV10": 0.38, "CCSD(T) on a cluster": 0.43, "HSE06-D3(BJ)": 0.4, "rev-vdW-DF2": 0.29, "RPBE": 0.3, "ωB97M-V on a cluster": 0.36}, "agreement": "The slab's 3 methods with dispersion span 0.11 eV, or 29% of r²SCAN+rVV10's value.", "zero_point_term_to_add_eV": {"r²SCAN+rVV10": -0.01}}, {"quantity": "adsorption energy", "definition": "The energy of the adsorbed complex less that of the reactants apart. It's negative where the gas binds, before it reacts. Only places near the reacting sites were searched.", "eV": {"r²SCAN+rVV10": -0.51, "CCSD(T) on a cluster": null, "HSE06-D3(BJ)": -0.5, "rev-vdW-DF2": -0.48, "RPBE": -0.17, "ωB97M-V on a cluster": null}, "agreement": "The slab's 3 methods with dispersion agree on the sign, and span 0.03 eV, or 6% of r²SCAN+rVV10's value. RPBE, without dispersion, has the same sign as r²SCAN+rVV10.", "zero_point_term_to_add_eV": {"r²SCAN+rVV10": 0.05}}, {"quantity": "reaction energy", "definition": "The energy of the path's end less that of the reactants apart. It's negative where the step releases energy. The product is the minimum in which this path ends, and may not be the lowest.", "eV": {"r²SCAN+rVV10": 0.76, "CCSD(T) on a cluster": 0.93, "HSE06-D3(BJ)": 0.78, "rev-vdW-DF2": 0.81, "RPBE": 1.22, "ωB97M-V on a cluster": 0.84}, "agreement": "The slab's 3 methods with dispersion agree on the sign, and span 0.05 eV, or 7% of r²SCAN+rVV10's value. RPBE, without dispersion, has the same sign as r²SCAN+rVV10.", "zero_point_term_to_add_eV": {"r²SCAN+rVV10": 0.13}}, {"quantity": "reaction energy to the lowest product found", "definition": "The same equation's energy, to the lowest product of a separate search over sites and conformers, which a learned potential proposed and DFT relaxed. No path to that product was calculated. This case's series take this value. Its route or site: directly. In it O57 is bonded to H114 and Si53; Si81 is bonded to F112, O78, N85 and Cl113; Cl113 is bonded to Si81; H114 is bonded to O57.", "eV": {"r²SCAN+rVV10": 0.1, "HSE06-D3(BJ)": 0.14, "rev-vdW-DF2": 0.13, "RPBE": 0.54}, "agreement": "The slab's 3 methods with dispersion agree on the sign, and span 0.04 eV. RPBE, without dispersion, has the same sign as r²SCAN+rVV10."}], "rate_constants": {"about": "log₁₀ of rates in s⁻¹ over one saddle at one site, by harmonic transition-state theory. Each takes its method's energies, and r²SCAN+rVV10's quantum vibrations of the atoms that the zero-point terms cover, with those under 50 cm⁻¹ raised to that. The spread is that of the methods with dispersion. It isn't the whole error, since tunnelling, other paths, anharmonic motion and the other atoms' entropy are left out. None is given where a barrier is too low for the theory, or from a molecule that the method binds by under 3kT. They haven't been checked against measurements, and aren't rates of growth or etching.", "tables": [{"of": "From the gas over the saddle. It's for a free site and an ideal gas at 1 Torr, and holds while adsorbed molecules mostly desorb again. None is given where they would mostly fill the site.", "rates": [{"celsius": 25, "log10_per_second": {"r²SCAN+rVV10": -18.9, "CCSD(T) on a cluster": -22.4, "HSE06-D3(BJ)": -19.4, "rev-vdW-DF2": -18.1, "RPBE": -25.3, "ωB97M-V on a cluster": -19.9}, "spread_in_decades": 4.3}, {"celsius": 250, "log10_per_second": {"r²SCAN+rVV10": -9.8, "CCSD(T) on a cluster": -11.8, "HSE06-D3(BJ)": -10.1, "rev-vdW-DF2": -9.3, "RPBE": -13.5, "ωB97M-V on a cluster": -10.4}, "spread_in_decades": 2.5}, {"celsius": 600, "log10_per_second": {"r²SCAN+rVV10": -4.8, "CCSD(T) on a cluster": -6.1, "HSE06-D3(BJ)": -5.0, "rev-vdW-DF2": -4.6, "RPBE": -7.0, "ωB97M-V on a cluster": -5.2}, "spread_in_decades": 1.5}]}, {"of": "From the adsorbed complex over the saddle. The molecule can desorb instead, so this doesn't rank gases by how readily they react.", "rates": [{"celsius": 25, "log10_per_second": {"r²SCAN+rVV10": -17.0, "HSE06-D3(BJ)": -17.4, "rev-vdW-DF2": -15.8, "RPBE": -17.7}, "spread_in_decades": 1.6}, {"celsius": 250, "log10_per_second": {"r²SCAN+rVV10": -4.5, "HSE06-D3(BJ)": -4.7, "rev-vdW-DF2": -3.9, "RPBE": null}, "spread_in_decades": 0.8}, {"celsius": 600, "log10_per_second": {"r²SCAN+rVV10": 2.1, "HSE06-D3(BJ)": 1.9, "rev-vdW-DF2": 2.5, "RPBE": null}, "spread_in_decades": 0.6}]}, {"of": "Backwards from the path's end over the saddle.", "rates": [{"celsius": 25, "log10_per_second": {"r²SCAN+rVV10": 6.2, "CCSD(T) on a cluster": 5.4, "HSE06-D3(BJ)": 5.9, "rev-vdW-DF2": 7.7, "RPBE": 7.5, "ωB97M-V on a cluster": 6.5}, "spread_in_decades": 2.3}, {"celsius": 250, "log10_per_second": {"r²SCAN+rVV10": 9.0, "CCSD(T) on a cluster": 8.5, "HSE06-D3(BJ)": 8.8, "rev-vdW-DF2": 9.9, "RPBE": 9.7, "ωB97M-V on a cluster": 9.1}, "spread_in_decades": 1.4}, {"celsius": 600, "log10_per_second": {"r²SCAN+rVV10": 10.4, "CCSD(T) on a cluster": 10.2, "HSE06-D3(BJ)": 10.4, "rev-vdW-DF2": 11.0, "RPBE": 10.9, "ωB97M-V on a cluster": 10.6}, "spread_in_decades": 0.8}]}]}, "notes": ["CCSD(T) on a cluster gave no energy for the adsorbed complex. That calculation wasn't run.", "ωB97M-V on a cluster gave no energy for the adsorbed complex. That calculation wasn't run."], "states": {"about": "All of these are r²SCAN+rVV10's, unless a key names another method. An atom's number is its place in the cell, and a bonded neighbour is any atom within about 1.3 times the sum of the covalent radii, which at a saddle can be a mere contact. Energies count from the surface before the step, with any arriving gas far away. An imaginary wavenumber is from DFT's curvature along a direction that the optimiser's model gave, so its size is roughly a lower limit. Stiff vibrations are the harmonic ones above 1300 cm⁻¹, of the atoms around the reacting bonds alone. A slab's gap and edges are those of the whole thin slab at its k-points, surface states and underside included, so they aren't the material's own. Where a molecule has no bound empty level, its LUMO is a state of its box. The dipole is the whole cell's, and is positive where its positive end is on top. Bader's charges are from VASP's smooth valence density, in basins that critic2 found, and in tests lay up to 0.23 e from those of our DFT code (about 6% of Si's, and 10% of H's). ", "in_order": [{"state": "the surface before the step", "is": "a minimum", "lengths_Å": {"Si81–O78": 1.62}, "stiff_vibrations_per_cm": [3529], "bonded_neighbours_Å": {"O78": "Si81 1.62, Si54 1.62", "Si81": "F112 1.59, O78 1.62, O57 1.62, N85 1.69"}, "bader_charges_e": {"O78": -1.63, "Si81": 3.23}, "gap_eV": {"r²SCAN+rVV10": 5.99, "HSE06-D3(BJ)": 6.92}, "band_edges_from_the_vacuum_eV": {"r²SCAN+rVV10": {"highest_filled": -7.45, "lowest_empty": -1.46}, "HSE06-D3(BJ)": {"highest_filled": -8.23, "lowest_empty": -1.31}}, "dipole_e_Å": 0.03, "angles_deg": {"Si81–O78–Si54": 139}}, {"state": "the arriving gas", "is": "a molecule of HCl", "lengths_Å": {"Cl113–H114": 1.28}, "stiff_vibrations_per_cm": [2979], "bonded_neighbours_Å": {"Cl113": "H114 1.28", "H114": "Cl113 1.28"}, "bader_charges_e": {"Cl113": -0.3, "H114": 0.3}, "homo_lumo_gap_eV": {"r²SCAN+rVV10": 7.79, "HSE06-D3(BJ)": 8.3}}, {"state": "the adsorbed complex", "is": "a minimum off the path, the lowest that was found with the gas whole, which may lie at another site", "energy_eV": -0.51, "lengths_Å": {"Cl113–H114": 1.31, "H114–O97": 1.78, "Cl113–H102": 2.31}, "stiff_vibrations_per_cm": [2509, 3528], "bonded_neighbours_Å": {"O97": "H101 0.97, Si73 1.64", "H102": "O98 0.97", "Cl113": "H114 1.31", "H114": "Cl113 1.31"}, "bader_charges_e": {"O97": -1.48, "H102": 0.69, "Cl113": -0.4, "H114": 0.39, "sum over the atoms from the gas": 0.0}, "gap_eV": {"r²SCAN+rVV10": 5.98, "HSE06-D3(BJ)": 6.94}, "dipole_e_Å": -0.12}, {"state": "the path's start", "is": "a minimum", "energy_eV": -0.28, "lengths_Å": {"Si81–Cl113": 3.75, "O78–H114": 3.14, "Cl113–H114": 1.29, "Si81–O78": 1.61}}, {"state": "the saddle", "is": "a saddle", "energy_eV": 1.14, "lengths_Å": {"Si81–Cl113": 2.36, "O78–H114": 0.98, "Cl113–H114": 2.16, "Si81–O78": 1.86}, "angles_deg": {"H114–Cl113–Si81": 60, "O78–Si81–Cl113": 77, "Cl113–H114–O78": 109, "Si81–O78–H114": 100}, "stiff_vibrations_per_cm": [3453, 3516], "bonded_neighbours_Å": {"O78": "H114 0.98, Si54 1.70, Si81 1.86", "Si81": "F112 1.63, O57 1.65, O78 1.86, N85 1.69, Cl113 2.36", "Cl113": "Si81 2.36", "H114": "O78 0.98"}, "bader_charges_e": {"O78": -1.53, "Si81": 3.16, "Cl113": -0.74, "H114": 0.67, "sum over the atoms from the gas": -0.07}, "gap_eV": {"r²SCAN+rVV10": 5.75, "HSE06-D3(BJ)": 6.71}, "dipole_e_Å": -0.28}, {"state": "the path's end", "is": "a minimum", "energy_eV": 0.76, "lengths_Å": {"Si81–Cl113": 2.06, "O78–H114": 0.98, "Cl113–H114": 3.2, "Si81–O78": 2.98}, "stiff_vibrations_per_cm": [3476, 3491], "bonded_neighbours_Å": {"O78": "H114 0.98, Si54 1.61", "Si81": "F112 1.58, O57 1.62, N85 1.71, Cl113 2.06", "Cl113": "Si81 2.06", "H114": "O78 0.98"}, "bader_charges_e": {"O78": -1.53, "Si81": 3.14, "Cl113": -0.75, "H114": 0.7, "sum over the atoms from the gas": -0.05}, "gap_eV": {"r²SCAN+rVV10": 6.53, "HSE06-D3(BJ)": 7.52}, "dipole_e_Å": -0.17}]}, "structures": {"about": "Positions in Å of the reacting groups and the atoms that hold them, with the vacuum along +z. The minima and saddles are r²SCAN+rVV10's. The slab is periodic in its plane, so two bonded atoms may be printed a cell apart.", "the path's start": "Si54 4.58 0.38 11.29; O57 7.33 -1.54 11.61; O78 5.75 0.38 12.41; Si81 7.12 -0.41 12.74; N85 8.44 0.61 12.95; F112 6.84 -1.17 14.12; Cl113 6.17 2.08 15.37; H114 5.98 2.84 14.34", "the saddle": "Si54 4.64 0.38 11.28; O57 7.38 -1.44 11.67; O78 6.01 0.51 12.27; Si81 7.31 -0.55 13.06; N85 8.59 0.57 13.07; F112 7.50 -1.83 14.06; Cl113 6.12 0.29 14.91; H114 5.89 1.19 12.97", "the path's end": "Si54 4.58 0.44 11.23; O57 7.62 -1.66 12.08; O78 5.58 0.64 12.48; Si81 7.98 -0.84 13.43; N85 8.28 0.79 13.01; F112 9.21 -1.37 14.27; Cl113 6.50 -1.09 14.83; H114 6.49 0.97 12.39"}, "run_times": ["relaxations with the learned potential PET-MAD and D3(BJ) (112 atoms): 58 s on 8 vCPUs (Intel Xeon).", "search for the lowest product with the learned potential PET-MAD and D3(BJ) (114 atoms): 489 s on 16 vCPUs (AMD EPYC).", "search for the step's paths with the learned potential PET-MAD and D3(BJ) (114 atoms): 2,719 s on 16 vCPUs (Intel Xeon).", "starts for a second search with the learned potential PET-MAD and D3(BJ) (114 atoms): 495 s on 8 vCPUs (AMD EPYC).", "searches for saddles and their ends with a learned potential, and not DFT (114 atoms): 104 s on one shared H100.", "single points on a second search's paths with the learned potential PET-MAD and D3(BJ) (114 atoms): 70 s on 4 vCPUs (AMD EPYC).", "first guesses at the step's saddles with the learned potential PET-MAD and D3(BJ) (114 atoms): 355 s on 16 vCPUs (AMD EPYC).", "relaxations with a learned potential, and not DFT (114 atoms): 73 s on one shared H100.", "checks of the proposed structures with the learned potential PET-MAD and D3(BJ) (114 atoms): 27 s on 8 vCPUs (AMD EPYC).", "search for adsorbed complexes with the learned potential PET-MAD and D3(BJ), 2 runs (114 atoms): 439 to 629 s each on 16 vCPUs (AMD EPYC).", "single points of a molecule or a capped cluster in HSE06-D3(BJ), ωB97M-V, r²SCAN+rVV10, in a triple-zeta basis, in PySCF, 4 runs (2 to 14 atoms): 6 to 100 s each on 8 vCPUs (AMD EPYC, Intel Xeon).", "CCSD(T) of a molecule or a capped cluster in a triple-zeta basis, with MP2 in a quadruple-zeta one, in PySCF, 2 runs (2 to 12 atoms): 8 to 109 s each on 8 vCPUs (AMD EPYC, Intel Xeon).", "CCSD(T) of a molecule or a capped cluster in a triple-zeta basis, with MP2 in a quadruple-zeta one, in PySCF, 2 runs (14 atoms): 184 to 230 s each on 16 vCPUs (AMD EPYC)."]}